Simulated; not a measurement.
{"material": "amorphous Al₁₁Te₈₉ oxide", "family": "optical oxide films and glasses", "design": {"base": "Te", "second": "Al", "second_percent": 11, "third": null, "third_percent": 0, "fourth": null, "fourth_percent": 0}, "nominal_atomic_percent": {"Al": 3.74, "O": 66.04, "Te": 30.22}, "method": "One cell of this glass, which learned potentials quenched from the melt and DFT then relaxed. One cell's values scatter about the glass's. Springs kept the hot anions from pairing. So fast a quench leaves more disorder than a real glass has, and the composition may really crystallise or unmix. VASP then calculated the cells in r²SCAN+rVV10 at one k-point, without spin. A cell counts as relaxed if no force is over 0.15 eV/Å. A learned potential proposes how the ions follow a strain or a field, and directions in which it slides are pinned. That can leave one cell's modulus a fifth too high. The moduli are Voigt's averages, an upper bound. Neighbours are counted within 1.32 times the cation's usual distance to its three nearest anions, and their means are over the cations. The mean bond length averages each kind of bond's median. The formation energy is from the elements' crystals and molecules, whose runs had their own cutoff and k-meshes, with no correction. The electrons' responses are plain r²SCAN's. The spectrum is of independent electrons on a finer mesh, with the empty bands raised by HSE06's shift. Tauc's line is fitted where α is 30,000 to 200,000 per cm, and no gap is given where it ends well below the cells' lowest transitions. The index is at 633 nm, from ε∞ in a finite field, with that spectrum's dispersion.", "check_against_measurements": {"summary": "Against measurements on dense films and bulk glasses of oxides and oxynitrides, this method's mean error, and its root-mean-square error in a change, were: density 1% low and 5% (45 cases); Young's modulus 18% low and 21% (29 cases); index 1% high and 3% (34 cases); dielectric constant κ 3% low and 37% (76 cases); Tauc gap 13% low and 23% (31 cases, and 1 with no value). Over amorphous materials of all sorts, they were 1% high and 2% for 50 bond lengths, and 1% high and 13% for 53 coordination numbers. No formation energy or thermal conductivity was compared.", "properties": {"density": {"bar": "met", "least_change_taken_as_resolved": "12%"}, "Young's modulus": {"bar": "missed, with an error in a change of 21% (23% among films), against a bar of 11% and 64% for predicting no change", "least_change_taken_as_resolved": "26%"}, "refractive index": {"bar": "missed, with an error in a change of 4.1% among films, against a bar of 3.5% and 19% for predicting no change", "least_change_taken_as_resolved": "7%"}, "dielectric constant κ": {"bar": "missed, with an error in a change of 37% (45% among films), against a bar of 15% and 90% for predicting no change", "least_change_taken_as_resolved": "57%"}, "Tauc gap": {"bar": "missed, with an error in a change of 23%, against a bar of 9% and 39% for predicting no change", "least_change_taken_as_resolved": "26%"}, "mean bond length": {"bar": "missed, with an error in a change of 2.7% among films, against a bar of 2% and 22% for predicting no change", "least_change_taken_as_resolved": "4%"}, "mean coordination number": {"bar": "missed, with an error in a change of 13% (15% among films), against a bar of 10% and 69% for predicting no change", "least_change_taken_as_resolved": "17%"}}}, "atoms_in_the_cell": {"Al": 4, "O": 66, "Te": 30}, "density_g_per_cm3": 5.242, "youngs_modulus_gpa": 37.45, "mean_coordination": 3.971, "mean_bond_length_angstrom": 1.92, "formation_energy_ev_per_atom": -1.288, "static_dielectric_constant": 19.729, "refractive_index": 2.117, "tauc_gap_ev": 3.531, "bulk_modulus_gpa": 29.611, "shear_modulus_gpa": 14.524, "electronic_dielectric_constant": 4.225, "hse06_gap_between_levels_at_gamma_ev": 3.439, "failures": [], "structure_from_the_learned_potential": {"cubic_cell_side_angstrom": 11.443, "positions_angstrom": {"Al": [[5.944, 3.523, 10.975], [4.994, 4.664, 2.161], [4.653, 7.821, 6.568], [9.476, 2.213, 1.346]], "O": [[3.741, 4.945, 7.561], [2.182, 2.752, 0.495], [0.824, 9.713, 1.266], [10.616, 6.09, 7.37], [11.043, 8.977, 3.766], [5.798, 6.229, 8.235], [4.457, 10.054, 8.444], [3.558, 7.528, 7.926], [3.625, 3.185, 2.844], [6.615, 3.41, 8.509], [5.754, 3.469, 1.213], [4.897, 6.642, 5.318], [2.903, 0.43, 6.888], [7.26, 8.953, 1.899], [2.45, 5.148, 3.894], [7.343, 10.326, 8.5], [9.278, 5.273, 4.874], [1.029, 8.028, 6.764], [8.928, 10.734, 3.257], [11.209, 10.723, 9.957], [6.142, 8.653, 6.874], [10.66, 0.893, 1.057], [1.212, 10.471, 5.407], [4.633, 9.304, 1.189], [10.036, 0.797, 7.704], [0.145, 6.211, 4.738], [8.414, 7.967, 4.197], [7.874, 1.819, 6.444], [3.582, 9.085, 5.85], [8.696, 0.29, 10.745], [5.91, 6.236, 1.807], [4.4, 3.502, 10.111], [11.402, 3.381, 4.754], [2.903, 0.678, 2.475], [2.428, 9.229, 3.201], [9.426, 3.184, 11.32], [3.075, 3.098, 6.087], [1.197, 7.004, 2.318], [5.791, 11.008, 3.066], [5.898, 0.927, 8.248], [10.166, 6.311, 10.032], [0.02, 4.973, 0.617], [3.03, 1.029, 9.806], [9.405, 3.481, 8.576], [9.521, 3.102, 2.858], [1.005, 7.475, 11.113], [11.414, 1.893, 9.921], [4.507, 0.97, 0.595], [8.009, 6.751, 6.593], [6.751, 1.974, 10.609], [6.717, 5.103, 10.662], [9.735, 8.69, 7.777], [3.436, 5.239, 1.342], [8.693, 5.982, 1.162], [7.739, 10.535, 5.773], [8.94, 9.047, 10.508], [2.055, 3.235, 8.656], [7.891, 1.43, 1.655], [4.975, 7.789, 10.255], [4.278, 1.121, 4.715], [6.684, 4.544, 6.245], [5.569, 4.458, 3.829], [2.802, 9.593, 10.649], [1.485, 5.827, 8.691], [9.991, 0.933, 4.987], [0.582, 2.044, 6.85]], "Te": [[10.628, 3.738, 9.997], [4.674, 1.434, 2.793], [6.494, 5.778, 4.742], [9.162, 8.907, 2.796], [2.488, 1.45, 5.359], [8.198, 8.587, 8.846], [5.559, 9.163, 2.775], [10.219, 2.406, 6.241], [10.532, 4.574, 3.553], [4.05, 6.197, 9.141], [7.089, 6.589, 0.375], [3.86, 2.352, 8.716], [8.094, 0.516, 4.648], [9.726, 7.1, 5.826], [7.029, 0.502, 0.301], [0.22, 7.275, 8.473], [10.705, 6.655, 0.392], [0.281, 0.65, 8.54], [2.153, 8.323, 0.988], [7.635, 1.744, 8.39], [10.17, 10.712, 0.093], [5.913, 10.545, 7.095], [2.16, 9.719, 6.9], [2.601, 0.902, 0.375], [0.912, 10.316, 3.368], [1.806, 6.895, 4.157], [4.653, 9.659, 10.34], [2.122, 4.102, 2.042], [7.388, 5.165, 7.94], [1.959, 4.419, 7.142]]}}, "structure_relaxed_by_dft": {"cubic_cell_side_angstrom": 11.65, "positions_angstrom": {"Al": [[6.122, 3.651, 11.275], [5.267, 4.992, 2.11], [4.529, 8.088, 6.644], [9.418, 2.234, 1.371]], "O": [[3.909, 4.924, 7.782], [2.537, 2.608, 0.743], [0.938, 9.84, 1.22], [10.819, 6.124, 7.35], [11.25, 9.115, 3.616], [6.003, 6.303, 8.431], [4.606, 10.083, 8.466], [3.638, 7.561, 8.067], [3.453, 2.972, 3.38], [6.722, 3.427, 8.442], [5.937, 3.662, 1.309], [4.729, 6.773, 5.499], [2.792, 0.307, 6.964], [7.336, 9.302, 2.007], [2.299, 5.186, 4.013], [7.498, 10.209, 8.603], [9.322, 5.354, 4.905], [1.035, 8.074, 6.811], [9.157, 10.93, 3.524], [11.411, 11.167, 10.174], [6.125, 8.787, 6.689], [10.639, 0.957, 1.097], [1.074, 10.594, 5.388], [4.721, 9.706, 1.167], [10.384, 0.972, 7.928], [11.586, 6.375, 4.518], [8.664, 8.044, 4.135], [8.042, 1.823, 6.589], [3.43, 9.299, 5.986], [8.802, 0.358, 10.875], [6.008, 6.544, 1.628], [4.622, 3.646, 10.315], [11.416, 3.453, 4.778], [3.304, 0.511, 2.542], [2.437, 9.291, 3.277], [9.473, 3.301, 11.617], [3.268, 2.968, 6.343], [1.306, 7.073, 2.245], [5.912, 11.293, 3.212], [6.191, 0.801, 8.522], [10.131, 6.481, 10.347], [11.456, 5.144, 0.73], [3.434, 1.089, 10.13], [9.464, 3.656, 8.875], [9.447, 3.087, 2.93], [0.981, 7.545, 11.297], [11.594, 2.18, 10.192], [4.968, 1.15, 0.772], [8.177, 6.865, 6.685], [6.903, 2.131, 10.768], [6.925, 5.201, 10.875], [10.06, 8.792, 7.981], [3.569, 5.159, 1.608], [8.792, 6.197, 1.266], [8.003, 10.741, 5.991], [9.181, 9.309, 10.656], [2.259, 3.193, 8.844], [7.846, 1.363, 1.575], [5.149, 7.926, 10.345], [4.362, 0.975, 4.949], [6.642, 4.755, 6.257], [5.57, 4.828, 3.826], [2.84, 9.52, 10.644], [1.493, 5.802, 8.696], [10.221, 0.978, 5.223], [0.67, 2.257, 6.924]], "Te": [[10.637, 3.96, 10.309], [4.881, 1.442, 3.129], [6.378, 6.103, 4.893], [9.285, 9.179, 2.818], [2.566, 1.457, 5.484], [8.551, 8.604, 9.05], [5.59, 9.476, 2.762], [10.502, 2.493, 6.403], [10.501, 4.561, 3.538], [4.257, 6.287, 9.258], [7.308, 6.748, 0.275], [4.106, 2.432, 8.975], [8.342, 0.531, 4.874], [9.847, 7.128, 5.793], [7.006, 0.549, 0.134], [0.261, 7.286, 8.412], [10.829, 6.845, 0.429], [0.352, 0.903, 8.898], [2.168, 8.414, 0.861], [7.805, 1.8, 8.529], [10.246, 11.049, 0.025], [6.176, 10.618, 7.21], [1.978, 9.976, 6.919], [3.085, 0.842, 0.517], [0.961, 10.408, 3.301], [1.676, 6.973, 4.115], [4.678, 9.761, 10.359], [2.287, 4.011, 2.315], [7.496, 5.185, 7.936], [2.14, 4.385, 7.316]]}}, "run_times": ["melt and quench on the learned potential PET-MAD-S 1.6 (with VASP's single points, to correct its pressure), 6 runs (98 to 103 atoms): 7,873 to 8,431 s each on 4 vCPUs (AMD EPYC).", "r²SCAN+rVV10 relaxation in VASP, 6 runs (98 to 103 atoms): 347 to 2,510 s each on 16 vCPUs (AMD EPYC).", "r²SCAN response to a field in VASP, 4 runs (100 to 103 atoms): 617 to 2,359 s each on 16 vCPUs (AMD EPYC, Intel Xeon).", "r²SCAN+rVV10 force constants in VASP, 4 runs (100 to 103 atoms): 470 to 685 s each on 16 vCPUs (AMD EPYC, Intel Xeon).", "r²SCAN+rVV10 elastic constants in VASP, 6 runs (98 to 103 atoms): 628 to 1,438 s each on 16 vCPUs (AMD EPYC, Intel Xeon).", "HSE06 levels in VASP, 4 runs (100 to 103 atoms): 133 to 230 s each on 16 vCPUs (AMD EPYC).", "r²SCAN optical spectrum in VASP, 4 runs (100 to 103 atoms): 493 to 1,076 s each on 16 vCPUs (AMD EPYC)."]}